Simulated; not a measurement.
{"film": "amorphous InGaZnO₄ of low density (5.24 g/cm³)", "defect": "one F in place of an O", "series": "F atoms in place of O in amorphous InGaZnO₄ of low density (5.24 g/cm³), from site to site", "method": "Plane-wave PAW DFT in our DFT code, at the one k-point (¼, ¼, ¼) and at the film's own fixed lattice. r²SCAN found the structures, with the middle of a smooth cutoff at 330 eV in the searches and then at 540 eV. HSE06, DD-PBE0 and HISS are single points at those structures, at 510 eV. DD-PBE0 has 1/ε∞ = 0.307 of exact exchange, by the film's calculated ε∞, and HISS is a double range-separated hybrid. An even number of electrons was relaxed without spin, and then tested for a lower magnetic state in r²SCAN, but not in the hybrids. \"HSE06, relaxed\" is no single point, but has each structure converged again in HSE06. At each charge DFT relaxed starting structures about the site. Where a first round of those gave a form of the wanted sort, with an even number of electrons, a learned potential proposed more. The lowest form of that sort was taken, which needn't be the lowest in the cell. Where hops were searched, it then settled, step by step, into any lower minimum that it reaches with its charge kept, either over less than 0.2 eV or, if that minimum is no hop away, by a way no higher than its lowest hop. The film wasn't annealed about it. At +1 it's the ion F⁻ at the chosen O's site, or within 2.5 Å of it. At −1, r²SCAN searched for a form that traps two further electrons on metals, of which one lies within 4.2 Å of that site or of the ion. Where there is none, or the level (+1/−1) lies over the conduction edge, it's a shallow donor as far as this search shows, and any such trap is at most metastable. Its starts had the ion at or beside its site, so that form and level are for an ion that has had no time to diffuse away. Parting into a neutral vacancy and a distant ion is often lower, and is estimated apart, where both were calculated. That adds the vacancy's formation energy to that of the added ion that is its cell's lowest in r²SCAN, with no interaction or barrier. Charge 0 wasn't searched, since all three traps of one electron that we tested gave it to the band in a larger cell. A formation energy has the Fermi level at the same method's conduction edge, counts F from ½F₂ and O from ½O₂ at rest, and has Kumagai and Oba's correction for a charge's images. A level (q/q′) is the Fermi level at which those charges' lowest forms tie. Unless they say otherwise, levels are counted from the same method's conduction edge in the perfect cell, with its atoms at rest, so a positive one is in the band. The valence edge is that cell's highest filled level, and a level under it means that the holes would rather be in the band. Two charges' forms may lie at different places, and what is calculated from both then includes the energy of that move. The edges are from a 2×2×2 mesh through Γ. Electrons that spread over more than a quarter of the atoms are the band's, and give no value. Atoms' charges and spins, lengths and harmonic wavenumbers are r²SCAN's, the last with all but the defect's own atoms held. A free energy adds the ideal gases, those atoms' modes and an O₂'s spin states, less the chosen O's three modes for each O of the film that those atoms include or replace, and no other change in the film's vibrations or edges. To see whether the glass itself had relaxed, each of r²SCAN's forms was undone and relaxed, which can miss a gain. A form one hop away wasn't, and may include one. It's the end of a hop that was recorded, and others may end lower. In, Ga and Zn count as bonded to O, F or N within 2.65, 2.35 and 2.5 Å, and to Cl within 0.35 more. Two anions are bonded within 2.1 Å, or 2.3 with Cl. A metal's count of O leaves out an added O₂. Its bond to O is broken or made if it passes that length by 0.15 Å on both sides. Coordinates are in Å from the middle of the defect's anions, or from the O that has most of a lone hole, as are a form's distances to the chosen site and to other forms. The film's change leaves out any atom that is added or taken out, with its bonds.", "film's_making": "The film is modelled by 8 cubic, periodic and stoichiometric cells of 168 atoms, with no surface and no hydrogen of their own. A learned potential cooled each from a melt, at 10 K/ps from 1,900 to 700 K, in a swollen box that it then released, which left it less dense, with wider voids. r²SCAN relaxed the cells to zero pressure, though a cube keeps a shear stress of about 1 GPa, and aged them: it put a vacancy (neutral, and +2) or a proton at each O, or a hydride beside each metal atom, relaxed, undid that and relaxed again, and kept any form that was over 0.04 eV lower with no O–O or metal–metal bond. A wider search can still find lower ones. A sputtered or ALD film isn't made so, and its structure may differ.", "known_errors": "At 30 sites of ten such defects in three compositions, r²SCAN's search was repeated with up to twice the starts and other random shakes. Of their 55 forms, 51 kept their energy within 0.05 eV. The other four differed by 0.3 to 0.5 eV (20 to 35% of r²SCAN's mean gap), two each way, so a search can miss a lower form. The two that fell were among the five traps beside F or Cl, so the level (+1/−1) may well be too high, there by 0.15 eV. In cells four times as large, relaxed again in r²SCAN at the lower cutoff and with no new search, 55 formation energies moved by 0.13 eV, and 39 levels by 0.12 (root mean squares; both about 9% of that gap). Those of charged added O, of two holes and of two trapped electrons moved by up to 0.5. At the same structures, 16 r²SCAN levels differed in VASP by 0.04 eV, and 47 formation energies by 0.08 (root mean squares; 3 and 6% of that gap). From each method's conduction edge, 27 two-electron levels of added O, and of N, F or Cl in an O's place, lay on average 0.60 eV higher in r²SCAN than in the RPA with G₀W₀'s edge, and 0.42 higher in HSE06 (20 and 14% of G₀W₀'s gap). DD-PBE0's and HISS's differed from the RPA's by 2 and 4% of it (root mean squares).", "lab_check": "No energy or level of this defect in an amorphous film was compared with a measurement, so those and their trends with composition are unchecked. In crystals, the enthalpies of making ZnF₂ and GaF₃ from their metals' oxides and F₂, with O₂ given off, were compared with measured ones, at 298 K and with r²SCAN's harmonic modes. HSE06's were 2.5% off (0.05 eV for each F; a root mean square), within our bar of 0.2 eV, r²SCAN's and DD-PBE0's 3%, and HISS's 6%. In crystalline In₂O₃ and ZnO, r²SCAN's search found no form that traps further electrons. That agrees with measured films of In₂O₃ and (Mg,Zn)O, in which F is a shallow donor, though most of their F gives no carrier. HSE06's gap of amorphous InGaZnO₄ is 21% under measured ones, and DD-PBE0's and HISS's are 8 to 9% over.", "cell": {"atoms": "In24 Ga24 Zn24 O96", "side_Å": 13.5, "film's_density_g/cm³": 5.24}, "site": "cell 4, site 93 (Ga2Zn), an O that was chosen at random, apart from its cell's others", "that_O_in_the_perfect_film": {"its_metals_(and_how_many_O_each_has)": "Ga at 1.86 Å (4 O), Ga at 1.88 Å (4 O), Zn at 2.04 Å (4 O)", "Bader_charge_e": -1.31, "electron's_potential_energy_over_the_mean_at_O_eV": -0.22, "atoms_within_3.5_Å_of_it_xyz": "O 0.00 0.00 0.00; Ga 1.74 0.64 0.17; Ga -0.57 -1.74 0.40; Zn -1.57 0.89 -0.95; O 2.15 0.71 -1.63; O -1.42 -1.37 1.98; O 1.53 2.39 0.74; O -2.98 -0.24 -0.36; O 0.82 -2.86 0.76; O -0.78 1.21 -2.74; O -1.56 -2.63 -0.94; O 3.09 -0.34 1.00; Ga 0.97 1.66 -2.71; Zn 2.52 -2.14 0.84"}, "cell's_gap_eV": {"r²SCAN": 1.56, "HSE06": 2.66, "DD-PBE0": 3.91, "HISS": 3.53, "HSE06, relaxed": 2.73}, "calculated_static_permittivity_in_the_correction": 10.0, "charges": [{"charge": "+1", "starting_structures": "26", "it_is": "a fluoride ion", "its_anions": [{"atom": "F", "its_metals_(and_how_many_O_each_has)": "Ga at 1.88 Å (3 O), Zn at 2.05 Å (3 O)", "Bader_charge_e": -0.78}], "from_the_chosen_site_Å": 0.43, "film's_change": {"furthest_move": "Ga by 1.28 Å", "move_over_0.5_Å": "1 Ga, 2 O and 1 In", "bonds_broken": "1 In–O", "bonds_made": "1 In–O and 1 Ga–O"}, "atoms_within_3.5_Å_xyz": "F 0.00 0.00 0.00; Ga -0.28 -1.77 0.57; Zn -1.61 0.96 -0.84; O -1.05 -1.33 2.15; O 2.43 0.60 -1.28; O -0.55 1.21 -2.49; O -2.82 -0.28 -0.11; O -1.26 -2.63 -0.75; O 1.30 -2.63 0.78; Ga 1.22 1.59 -2.32; O 1.85 2.39 1.01; Zn -2.89 -0.51 1.77; Ga 3.21 1.31 0.27; Zn 2.93 -1.73 0.80", "its_own_atoms'_wavenumbers_cm⁻¹": [433, 287, 172], "formation_energy_eV": {"r²SCAN": -1.07, "HSE06": -0.8, "DD-PBE0": -0.28, "HISS": -0.4, "HSE06, relaxed": -0.76}, "of_which_the_images'_correction_in_r²SCAN_eV": 0.09, "to_add_for_a_free_energy_eV": {"against": "1 bar of F₂ and 0.2 bar of O₂", "100 °C": -0.06}}, {"charge": "−1", "starting_structures": "38, of which 16 shared their charge with a band, or had no bond to hold it", "it_is": "a fluoride ion, with two electrons trapped near it", "its_anions": [{"atom": "F", "its_metals_(and_how_many_O_each_has)": "Ga at 1.88 Å (3 O), Zn at 2.04 Å (3 O)", "Bader_charge_e": -0.79}], "trapped_electrons": {"of_the_highest_filled_level": "Zn with 2 O has 24% (and gains 0.57 e), Ga with 3 O has 18% (and gains 0.61 e)", "closest_of_those_metals": "Zn–Ga at 2.42 Å, against 2.96 in the perfect film"}, "from_the_chosen_site_Å": 0.5, "film's_change": {"furthest_move": "O by 1.89 Å", "move_over_0.5_Å": "1 O and 1 Ga", "bonds_broken": "1 Zn–O"}, "atoms_within_3.5_Å_xyz": "F 0.00 0.00 0.00; Ga -0.32 -1.74 0.64; Zn -1.58 1.03 -0.80; O -1.08 -1.22 2.21; O -0.48 1.34 -2.42; O -2.82 -0.19 -0.08; O 2.53 0.79 -1.18; O -1.29 -2.58 -0.70; Ga 1.30 1.71 -2.20; Ga 2.93 0.72 0.73; O 1.14 -2.74 0.95; O 1.97 2.38 1.10; Zn 2.73 -1.68 1.00; Zn -2.93 -0.41 1.81", "its_own_atoms'_wavenumbers_cm⁻¹": [426, 294, 164], "trapped_electrons'_Kohn–Sham_level_from_the_conduction_edge_eV": {"r²SCAN": -0.41, "HSE06": -1.07, "DD-PBE0": -2.17, "HISS": -1.6, "HSE06, relaxed": -1.12}, "formation_energy_eV": {"r²SCAN": 0.71, "HSE06": 0.56, "DD-PBE0": 0.06, "HISS": 0.34, "HSE06, relaxed": 0.52}, "of_which_the_images'_correction_in_r²SCAN_eV": 0.14, "to_add_for_a_free_energy_eV": {"against": "1 bar of F₂ and 0.2 bar of O₂", "100 °C": -0.06}}], "between_the_charges'_forms_in_r²SCAN_Å": {"+1 and −1": 0.1}, "levels_from_the_conduction_edge_eV": {"(+1/−1)": {"r²SCAN": 0.89, "HSE06": 0.68, "DD-PBE0": 0.17, "HISS": 0.37, "HSE06, relaxed": 0.64}}, "stablest_of_these_charges_at_the_conduction_edge,_before_any_hop": {"r²SCAN": "+1", "HSE06": "+1", "DD-PBE0": "+1", "HISS": "+1", "HSE06, relaxed": "+1"}, "those_methods_agree_on_it": true, "formation_energy_of_this_site's_bare_vacancy,_before_any_settling_elsewhere,_by_charge_eV": {"+2": {"r²SCAN": 2.99, "HSE06": 3.48, "DD-PBE0": 4.6, "HISS": 4.53, "HSE06, relaxed": 3.55}, "0": {"r²SCAN": 4.12, "HSE06": 3.94, "DD-PBE0": 4.05, "HISS": 4.32, "HSE06, relaxed": 3.94}}, "energy_of_filling_it_from_½F₂,_with_electrons_at_the_conduction_edge_eV": {"from charge 0 to +1": {"r²SCAN": -5.19, "HSE06": -4.74, "DD-PBE0": -4.33, "HISS": -4.72, "HSE06, relaxed": -4.69}, "from charge +2 to +1": {"r²SCAN": -4.05, "HSE06": -4.28, "DD-PBE0": -4.89, "HISS": -4.93, "HSE06, relaxed": -4.31}}, "if_it_parts_into_that_vacancy_and_a_distant_ion": {"added_ions_compared_in_this_cell": 2, "formation_energy_of_the_lowest_at_−1_eV": {"r²SCAN": -3.66, "HSE06": -3.69, "DD-PBE0": -4.29, "HISS": -4.34, "HSE06, relaxed": -3.7}, "its_sum_with_the_neutral_vacancy's_eV": {"r²SCAN": 0.46, "HSE06": 0.25, "DD-PBE0": -0.24, "HISS": -0.02, "HSE06, relaxed": 0.23}, "that_sum_over_the_searched_form_at_−1_eV": {"r²SCAN": -0.25, "HSE06": -0.3, "DD-PBE0": -0.3, "HISS": -0.36, "HSE06, relaxed": -0.28}, "level_(+1/−1)_with_that_sum,_from_the_conduction_edge_eV": {"r²SCAN": 0.76, "HSE06": 0.53, "DD-PBE0": 0.02, "HISS": 0.19, "HSE06, relaxed": 0.5}}, "notes": ["At charge −1, in r²SCAN, the highest filled level lies within 0.55 eV of the conduction edge, so in a larger cell the band may take its electrons.", "In r²SCAN, HSE06, DD-PBE0, HISS and relaxed HSE06 it's a shallow donor here, unless the ion can leave its site behind, and this form at −1 is at most metastable."], "note_on_the_runs": "A run of rough relaxations has up to four, with the time of all and the steps of the longest.", "run_times": ["rough r²SCAN relaxations of a search, in our DFT code, 28 runs (168 atoms): 148 to 3,007 s each on 4 vCPUs (AMD EPYC, Intel Xeon).", "relaxations with a learned potential, and not DFT (168 atoms): 6 s on one shared H100.", "r²SCAN relaxation and single point, in our DFT code, 2 runs (168 atoms): 186 to 482 s each on 8 vCPUs (AMD EPYC, Intel Xeon).", "single points in HSE06, DD-PBE0, HISS, with the search for lower states, in our DFT code, 3 runs (168 atoms): 43 to 48 s each on one H100.", "HSE06 relaxation and single point, in our DFT code, 3 runs (168 atoms): 23 to 37 s each on one H100.", "r²SCAN force constants by finite differences, in our DFT code, 3 runs (168 atoms): 214 to 463 s each on 8 vCPUs (AMD EPYC, Intel Xeon).", "the molecule F₂ in each method, with its modes, in our DFT code (2 atoms): 117 s on 8 vCPUs (AMD EPYC).", "the molecule O₂ in each method, in our DFT code (2 atoms): 46 s on one H200.", "rough r²SCAN relaxations of a search, in our DFT code (168 atoms): 11 s on one H200.", "r²SCAN relaxation and single point, in our DFT code (168 atoms): 18 s on one H200.", "single points in r²SCAN, HSE06, DD-PBE0, HISS, with the search for lower states, in our DFT code (168 atoms): 125 s on one H200.", "single points in HSE06, with the search for lower states, in our DFT code (168 atoms): 43 s on one H100."]}